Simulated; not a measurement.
{"title": "On amorphous AlOF, one Al atom takes 3 acac in exchange for the surface's halide", "sort": "ligand exchange", "process": "A model of a step in thermal atomic layer etching. Materials and reagents are varied systematically, so this pair needn't be a known or workable etch.", "surface": "amorphous AlOF. The reacting atom is one of the top Al atoms, chosen for its bonds to F. As prepared it has 4 F and 2 O as neighbours, of which 1 F is terminal. But the starting surface here is a rebuilt form that a search found, 0.21 eV below the prepared one in r²SCAN+rVV10, in which the Al atom has 4 F and 2 O as neighbours. An O and an F have also traded sites about 5 Å from that atom, which gives 0.05 eV of that gain.", "notation": "Each energy is that of its equation's right side less the left, so it's negative where energy is released. What isn't in square brackets is a gas. acac is acetylacetonate.", "series": [{"series": "On fluorides and fluorinated surfaces, a metal atom takes 3 acac in exchange for the surface's halide", "what_changes": "the surface", "here": "amorphous AlOF"}, {"series": "On amorphous AlOF, one Al atom takes 3 of an anionic ligand in exchange for the surface's halide", "what_changes": "the ligand", "here": "acac"}, {"series": "On amorphous AlOF, one Al atom takes one acac after another", "what_changes": "their number", "here": 3}, {"series": "On fluorides and fluorinated surfaces, a metal atom takes as many acac as its valence", "what_changes": "the surface", "here": "amorphous AlOF"}], "method": {"slab": "The slab is the lowest of 16 melts that were quenched within about 25 ps by the learned potential PET-MAD with D3(BJ). Both its sides were relaxed in r²SCAN+rVV10 before its lowest atoms were held. For this record DFT relaxed all but the 50 held atoms of the slab's 108 (Al₃₆O₃₆F₃₆), in a periodic cell of 11.80 by 11.80 Å at 90° (1.39 nm²) that is 30 Å high.", "dft": "Plane-wave PAW DFT in our DFT code, with a cutoff of 570 eV (around which the plane waves fade out), the Γ point alone, Gaussian smearing of 0.02 eV and a dipole correction. Each gas is one molecule in a box, at the same cutoff. Structures were converged on r²SCAN+rVV10's own forces, to 0.03 eV/Å unless a doubt says otherwise, by our optimiser, in which a learned potential only chooses the next point. Each energy is then a single point with a search for lower electronic states, magnetic ones included. The values in HSE06-D3(BJ), rev-vdW-DF2, RPBE and ωB97M-V are such single points on r²SCAN+rVV10's structures, and not those methods' own minima or saddles. RPBE has no dispersion term, so can put a state that dispersion binds, as it does a large adsorbed molecule, far too high.", "search": "Each changed surface was searched with the potential PET-MAD-S 1.6, learned from r²SCAN without spin, with D3(BJ) added, in 432 to 672 relaxations from random starts, short hot dynamics, ligands placed anew and hops of anions. Only forms in which every ligand is whole and bonded to the reacting atom, and no other metal atom has moved by over 1.6 Å, were counted. Those counts include a deeper search, from new starts and with more moves of anions, for the starting surface, the surface with 2 acac on its Al atom and 2 F fewer, the surface with 3 acac on its Al atom and 3 F fewer and the surface without its Al atom and 3 F. The prepared surface stays the start unless DFT puts another form over 0.1 eV lower. A further search began from a form of the state before that DFT had relaxed. The vacancy was also searched without the limit on moves. More starts were then made from these states' forms and their relatives' (with other ligands, or more or fewer, on this slab or a like one), and most were first relaxed and ranked with a second learned potential. Such a start led DFT to the given form of [the starting surface], [the surface with 2 acac on its Al atom and 2 F fewer], [the surface with 3 acac on its Al atom and 3 F fewer], [the surface without its Al atom and 3 F] and [the surface without its Al atom and 3 F, with its other metal atoms free to change sites]. This record's counts and times leave out that ranking, and the starts that weren't kept. Molecules' shapes and spins were searched with the learned potential OrbMol-v2. DFT relaxed the lowest one or few of each, and its own lowest is given. A lower form may exist."}, "known_errors": ["This sort missed our check against the temperatures at which chlorosilanes and TiCl₄ begin to etch fluoride powders, which tests only an order. Over 17 cases, the energy of an atom's whole removal from one flat face in r²SCAN+rVV10 put 28 of 38 like pairs (74%) in the measured order, where the mark was 75% and chance gives 50%. Those cases rest on seven slabs, and no other ligand or sort of surface was tested.", "A search with twice the effort and another seed led DFT to a form of one of the changed surfaces over 0.1 eV lower in 11 of 46 repeated cases (by up to 1.33 eV). Those repeats were made without any deeper search. On halides, slabs with 1.5 to 2.1 times the atoms changed 12 cases' energies by 0.076 eV on average (2.1% of their mean size), and by at most 0.22. VASP, on the same structures and where it found the same total moments, changed 26 cases' energies by 0.035 eV on average (1.3% of their mean size), and by at most 0.18. A finer k-mesh changed 24 cases' energies by 0.007 eV on average (0.2% of their mean size), and by at most 0.08.", "With two or more ligands on the atom, one search alone can miss a far lower form. ", "Molecules and crystals passed our check of the changes between like cases, against measured or tabulated enthalpies, which include the vibrations that these energies lack. r²SCAN+rVV10's mean errors, with their shares of the enthalpies' mean size, were 0.17 eV (5%) for 19 sublimations of halides, 0.10 eV (9%) for 13 gaseous dimers and adducts, 0.31 eV (33%) for 9 gas reactions that each exchange two to four F for Cl (half of it from InF₃ alone) and 0.33 eV (35%) for 4 reactions that form gaseous acetylacetonates. In the first two groups its values mostly lie above the enthalpies. On r²SCAN+rVV10's structures the four shares were 4, 8, 50 and 52% in HSE06-D3(BJ); 11, 10, 39 and 46% in rev-vdW-DF2; 43, 42, 41 and 53% in RPBE; 4, 5, 35 and 24% in ωB97M-V.", "Energies are electronic ones, extrapolated to no smearing, with no zero-point, thermal or entropy terms and no spin–orbit coupling. They hold for this slab and coverage, and the slab's size wasn't varied for this case.", "These are differences between minima. No barrier was calculated, nor any decomposition of the ligands, and each gas is the one written molecule, though some would condense or form larger ones."], "doubts": ["An amorphous surface has many unlike sites, and this is one site of one small model.", "Some of these results are doubtful; see the notes after them."], "values": [{"quantity": "energy to take up the last ligand from its acid", "definition": "[the surface with 2 acac on its Al atom and 2 F fewer] + Hacac → [the surface with 3 acac on its Al atom and 3 F fewer] + HF", "eV": {"r²SCAN+rVV10": 1.47, "HSE06-D3(BJ)": 1.45, "RPBE": 1.72, "ωB97M-V": 1.35}}, {"quantity": "energy for the atom to leave with its ligands", "definition": "[the surface with 3 acac on its Al atom and 3 F fewer] → [the surface without its Al atom and 3 F] + Al(acac)₃", "eV": {"r²SCAN+rVV10": 3.39, "HSE06-D3(BJ)": 3.28, "rev-vdW-DF2": 2.39, "ωB97M-V": 3.44}}, {"quantity": "energy for the atom to leave as its plain halide", "definition": "[the starting surface] → [the surface without its Al atom and 3 F] + AlF₃", "eV": {"r²SCAN+rVV10": 5.57, "HSE06-D3(BJ)": 5.24, "rev-vdW-DF2": 4.59, "RPBE": 2.79, "ωB97M-V": 5.41}, "agreement": "The 4 methods with dispersion agree on the sign, and span 0.98 eV, or 18% of r²SCAN+rVV10's value. RPBE, without dispersion, has the same sign as r²SCAN+rVV10."}, {"quantity": "energy of the whole removal from this site", "definition": "[the starting surface] + 3 Hacac → [the surface without its Al atom and 3 F] + Al(acac)₃ + 3 HF", "eV": {"r²SCAN+rVV10": 4.35, "HSE06-D3(BJ)": 4.06, "rev-vdW-DF2": 3.69, "RPBE": 2.59, "ωB97M-V": 4.07}, "agreement": "The 4 methods with dispersion agree on the sign, and span 0.66 eV, or 15% of r²SCAN+rVV10's value. RPBE, without dispersion, has the same sign as r²SCAN+rVV10."}, {"quantity": "energy of the vacancy's healing", "definition": "[the surface without its Al atom and 3 F] → [the surface without its Al atom and 3 F, with its other metal atoms free to change sites]", "eV": {"HSE06-D3(BJ)": -0.72, "rev-vdW-DF2": -0.57, "RPBE": -0.14, "ωB97M-V": -0.73}}, {"quantity": "energy to take up the last ligand from another reagent", "definition": "[the surface with 2 acac on its Al atom and 2 F fewer] + Sn(acac)₂ → [the surface with 3 acac on its Al atom and 3 F fewer] + SnF(acac)", "eV": {"r²SCAN+rVV10": 1.24, "HSE06-D3(BJ)": 1.22, "ωB97M-V": 1.2}}, {"quantity": "energy of the whole removal from this site by that reagent", "definition": "[the starting surface] + 3 Sn(acac)₂ → [the surface without its Al atom and 3 F] + Al(acac)₃ + 3 SnF(acac)", "eV": {"r²SCAN+rVV10": 3.67, "HSE06-D3(BJ)": 3.38, "rev-vdW-DF2": 2.9, "RPBE": 0.89, "ωB97M-V": 3.63}, "agreement": "The 4 methods with dispersion agree on the sign, and span 0.77 eV, or 21% of r²SCAN+rVV10's value. RPBE, without dispersion, has the same sign as r²SCAN+rVV10."}], "notes": ["In the search for the surface with 2 acac on its Al atom and 2 F fewer, DFT met a form 0.46 eV lower in which a ligand was no longer bonded to the reacting atom. That form was passed over, so the state may be metastable.", "With 2 acac, 1 of the surface's own O has changed site. That state's energy includes this, on which the methods can differ much.", "With 2 acac, a ligand is mainly bonded to a neighbouring Al atom.", "In the search for the surface with 3 acac on its Al atom and 3 F fewer, the learned potential met a form 1.96 eV below the given one, in which a ligand was no longer bonded to the reacting atom, and which DFT didn't calculate. That form was passed over, so the state may be metastable.", "With 3 acac, 1 of the surface's own O has changed site. That state's energy includes this, on which the methods can differ much.", "With 3 acac, the Al atom has moved 5.0 Å from its place in the rebuilt surface, and is already partly removed.", "Around the vacancy, 1 of the surface's own O has changed site. That state's energy includes this, on which the methods can differ much.", "The energies of leaving and removal are to the vacancy at the atom's own site. Adding the energy of healing gives them once its neighbours have moved."], "states": {"about": "All of these are r²SCAN+rVV10's, unless a key names another method. An atom's number is its place in the cell, and a bonded neighbour is any atom within about 1.3 times the sum of the covalent radii. A slab's gap and edges are those of the whole thin slab at its k-points, surface states and underside included, so they aren't the material's own. Where a molecule has no bound empty level, its LUMO is a state of its box. The dipole is the whole cell's, and is positive where its positive end is on top. Numbers differ from state to state. Positions are those of the reacting atom, its ligands and their bonded neighbours, or of the atoms around a vacancy, with the vacuum along +z.", "each": [{"state": "the starting surface", "formula": "Al₃₆O₃₆F₃₆", "other_starts_relaxed_by_dft_lie_higher_by_eV": [0.05, 0.17, 0.21], "bonded_neighbours_Å": {"Al1": "F51 1.67, F59 1.93, F38 1.97, F57 2.10, O92 1.83, O83 1.92"}, "bonds_that_tie_it_to_the_surface_Å": {"Al1": [1.83, 1.92, 1.93, 1.97, 2.1]}, "bader_charges_e": {"Al1": 2.63}, "gap_eV": {"r²SCAN+rVV10": 4.72, "HSE06-D3(BJ)": 5.81}, "band_edges_from_the_vacuum_eV": {"r²SCAN+rVV10": {"highest_filled": -8.17, "lowest_empty": -3.46}, "HSE06-D3(BJ)": {"highest_filled": -9.03, "lowest_empty": -3.23}}, "dipole_e_Å": -0.18, "positions_Å": "Al1 8.30 4.44 13.32; F38 10.25 4.76 13.24; F51 8.59 3.05 14.20; F57 8.59 6.01 14.68; F59 6.50 4.71 13.95; O83 7.48 3.70 11.75; O92 8.21 5.95 12.31"}, {"state": "the surface with 2 acac on its Al atom and 2 F fewer", "formula": "Al₃₆C₁₀H₁₄O₄₀F₃₄", "other_starts_relaxed_by_dft_lie_higher_by_eV": [0.05, 0.25, 0.28, 0.74, 0.75, 0.8], "bonded_neighbours_Å": {"Al1": "F38 1.76, F57 1.93, O113 1.78, O90 1.82, O81 1.83, O127 2.39"}, "bonds_that_tie_it_to_the_surface_Å": {"Al1": [1.76, 1.82, 1.83, 1.93]}, "ligands'_bonds_to_metal_atoms_Å": ["acac: O107–Al29 1.85, O113–Al1 1.78", "acac: O121–Al31 1.85, O127–Al1 2.39, O127–Al3 1.81"], "rise_from_its_starting_place_Å": -0.12, "bader_charges_e": {"Al1": 2.62, "O107": -1.35, "O113": -1.38, "O121": -1.35, "O127": -1.42, "sum over the ligands": -1.71}, "gap_eV": {"r²SCAN+rVV10": 3.3, "HSE06-D3(BJ)": 4.33}, "dipole_e_Å": 1.25}, {"state": "the surface with 3 acac on its Al atom and 3 F fewer", "formula": "Al₃₆C₁₅H₂₁O₄₂F₃₃", "other_starts_relaxed_by_dft_lie_higher_by_eV": [0.23, 0.23, 0.45, 0.46, 1.13, 1.19, 1.26, 1.26], "bonded_neighbours_Å": {"Al1": "O126 1.83, O120 1.83, O112 1.83, O101 1.86, O134 1.96, O106 2.19"}, "bonds_that_tie_it_to_the_surface_Å": {"Al1": [1.86]}, "ligands'_bonds_to_metal_atoms_Å": ["acac: O106–Al1 2.19, O106–Al3 1.85, O112–Al1 1.83", "acac: O120–Al1 1.83, O126–Al1 1.83", "acac: O134–Al1 1.96, O134–Al35 1.93, O140–Al21 1.89"], "rise_from_its_starting_place_Å": 3.08, "bader_charges_e": {"Al1": 2.61, "O106": -1.41, "O120": -1.35, "O126": -1.35, "O134": -1.43, "O140": -1.35, "sum over the ligands": -2.57}, "gap_eV": {"r²SCAN+rVV10": 2.8, "HSE06-D3(BJ)": 3.63}, "band_edges_from_the_vacuum_eV": {"r²SCAN+rVV10": {"highest_filled": -5.48, "lowest_empty": -2.68}, "HSE06-D3(BJ)": {"highest_filled": -5.95, "lowest_empty": -2.32}}, "dipole_e_Å": 1.83, "positions_Å": "Al1 8.12 8.41 16.41; Al3 8.18 7.32 13.62; Al21 5.10 6.52 13.40; Al35 6.49 9.35 14.12; O101 8.30 8.92 14.63; O106 8.26 6.53 15.29; C107 8.14 5.32 15.78; C108 8.25 4.16 14.86; C109 7.88 5.12 17.13; C110 7.58 6.13 18.05; C111 7.22 5.75 19.46; O112 7.55 7.37 17.80; H113 9.26 4.15 14.42; H114 8.05 3.23 15.38; H115 7.58 4.24 14.00; H116 7.83 4.10 17.47; H117 7.16 4.68 19.60; H118 7.96 6.17 20.13; H119 6.26 6.22 19.71; O120 9.87 8.10 16.88; C121 10.76 9.00 17.06; C122 12.17 8.56 17.15; C123 10.44 10.36 17.23; C124 9.13 10.81 17.33; C125 8.82 12.25 17.59; O126 8.10 10.04 17.23; H127 12.39 8.31 18.20; H128 12.85 9.35 16.83; H129 12.33 7.67 16.54; H130 11.25 11.07 17.30; H131 8.24 12.34 18.51; H132 8.18 12.61 16.78; H133 9.72 12.86 17.65; O134 6.25 8.71 15.92; C135 5.16 8.71 16.68; C136 4.75 10.02 17.23; C137 4.49 7.54 16.95; C138 4.74 6.30 16.31; C139 4.17 5.05 16.88; O140 5.41 6.22 15.24; H141 4.43 10.65 16.40; H142 3.93 9.93 17.94; H143 5.61 10.51 17.69; H144 3.69 7.57 17.68; H145 4.02 5.10 17.96; H146 3.18 4.93 16.41; H147 4.78 4.20 16.60"}, {"state": "Hacac", "formula": "C₅H₈O₂", "bonded_neighbours_Å": {"H1": "O8 1.03"}, "bader_charges_e": {"H1": 0.65, "O8": -1.2}}, {"state": "HF", "formula": "HF", "bonded_neighbours_Å": {"H1": "F2 0.92"}, "bader_charges_e": {"H1": 0.72, "F2": -0.72}}, {"state": "the surface without its Al atom and 3 F", "formula": "Al₃₅O₃₆F₃₃", "other_starts_relaxed_by_dft_lie_higher_by_eV": [0.07, 0.2, 0.29, 0.48], "bonded_neighbours_Å": {"F53": "Al2 1.87, Al7 2.02, Al22 2.11", "F55": "Al20 1.65", "O79": "Al6 1.68, Al22 1.73", "F37": "Al30 1.81, Al2 2.04", "Al22": "O79 1.73, O78 1.76, O81 1.82, O70 1.88, F53 2.11", "Al2": "O77 1.79, O100 1.83, O98 1.85, F53 1.87, F37 2.04", "Al30": "O94 1.76, O83 1.76, F37 1.81, F41 1.97, F54 2.11", "Al7": "O77 1.74, O97 1.76, O70 1.77, O83 1.82, F53 2.02"}, "gap_eV": {"r²SCAN+rVV10": 4.29, "HSE06-D3(BJ)": 5.41}, "dipole_e_Å": -0.19, "positions_Å": "Al2 20.20 7.27 13.61; Al7 21.09 7.03 10.95; Al22 18.78 5.18 10.91; Al30 23.31 5.81 12.74; F37 21.96 6.26 13.87; F53 20.14 5.91 12.34; F55 18.23 4.63 14.16; O79 19.24 3.65 11.57"}, {"state": "Al(acac)₃", "formula": "AlC₁₅H₂₁O₆", "bonded_neighbours_Å": {"Al1": "O8 1.88, O2 1.88, O36 1.88, O16 1.88, O30 1.88, O22 1.88"}, "bader_charges_e": {"Al1": 2.62, "O2": -1.32, "O8": -1.32, "O16": -1.32, "O22": -1.32, "O30": -1.32, "O36": -1.32}, "homo_lumo_gap_eV": {"r²SCAN+rVV10": 3.59, "HSE06-D3(BJ)": 4.42}, "positions_Å": "Al1 10.84 9.76 11.18; O2 11.13 9.95 13.03; C3 12.07 9.47 13.73; C4 12.01 9.80 15.20; C5 13.12 8.70 13.23; C6 13.22 8.37 11.87; C7 14.37 7.53 11.39; O8 12.39 8.73 10.98; H9 12.02 10.88 15.32; H10 12.83 9.36 15.76; H11 11.06 9.44 15.60; H12 13.87 8.33 13.91; H13 13.98 6.63 10.92; H14 15.05 7.25 12.19; H15 14.91 8.08 10.62; O16 9.86 8.18 11.48; C17 8.62 8.04 11.68; C18 8.15 6.63 11.88; C19 7.70 9.10 11.73; C20 8.09 10.43 11.56; C21 7.06 11.53 11.63; O22 9.28 10.81 11.35; H23 8.40 6.05 10.99; H24 7.08 6.57 12.06; H25 8.69 6.19 12.71; H26 6.66 8.88 11.91; H27 7.09 12.09 10.70; H28 7.34 12.22 12.43; H29 6.06 11.15 11.80; O30 10.51 9.58 9.33; C31 10.87 10.33 8.38; C32 10.44 9.91 7.01; C33 11.63 11.50 8.55; C34 12.07 11.94 9.80; C35 12.88 13.19 9.92; O36 11.83 11.34 10.89; H37 9.35 9.84 6.99; H38 10.82 8.91 6.81; H39 10.77 10.59 6.24; H40 11.89 12.08 7.67; H41 12.35 13.90 10.56; H42 13.08 13.66 8.95; H43 13.83 12.96 10.41"}, {"state": "AlF₃", "formula": "AlF₃", "bonded_neighbours_Å": {"Al1": "F4 1.63, F3 1.63, F2 1.63"}, "bader_charges_e": {"Al1": 2.6, "F4": -0.87}}, {"state": "the surface without its Al atom and 3 F, with its other metal atoms free to change sites", "formula": "Al₃₅O₃₆F₃₃", "other_starts_relaxed_by_dft_lie_higher_by_eV": [0.17, 0.2, 0.35, 0.63, 0.95, 1.04], "bonded_neighbours_Å": {"Al34": "F50 1.65, O79 1.75, O88 1.78, O98 1.83", "F50": "Al34 1.65", "O88": "Al34 1.78, Al7 1.92, Al2 2.00, Al22 2.03", "O79": "Al34 1.75, Al6 1.76, Al22 1.91", "Al2": "O77 1.76, O98 1.86, O88 2.00, F54 1.80, F37 1.88", "F37": "Al30 1.85, Al2 1.88", "Al20": "F40 1.66, O81 1.78, O86 1.79, O98 1.84", "Al30": "O83 1.74, O94 1.74, F37 1.85, F41 1.93, F55 2.10"}, "gap_eV": {"r²SCAN+rVV10": 4.68, "HSE06-D3(BJ)": 5.76}, "dipole_e_Å": -0.18}, {"state": "Sn(acac)₂", "formula": "SnC₁₀H₁₄O₄", "bonded_neighbours_Å": {"Sn1": "O8 2.15, O22 2.15, O2 2.26, O16 2.26"}, "bader_charges_e": {"Sn1": 1.45, "O22": -1.25}}, {"state": "SnF(acac)", "formula": "SnC₅H₇O₂F", "bonded_neighbours_Å": {"Sn1": "F2 1.96, O9 2.13, O3 2.13"}, "bader_charges_e": {"Sn1": 1.44, "O9": -1.25}}]}, "notes_on_the_results": {"doubts": ["In the surface with 3 acac on its Al atom and 3 F fewer the ligands come within 2.8 Å of their periodic images, so its energy is that of a crowded layer."]}, "run_times": ["r²SCAN+rVV10 relaxation in our DFT code, with the learned potential PET-MAD choosing the steps, 41 runs (104 to 147 atoms): 40 to 339 s each on 16 vCPUs (AMD EPYC, AMD EPYC 9755, Intel Xeon, Intel Xeon 6975P-C).", "r²SCAN+rVV10 single point in our DFT code, with a search for lower electronic states, 41 runs (104 to 147 atoms): 45 to 262 s each on 16 vCPUs (AMD EPYC, AMD EPYC 9755, Intel Xeon, Intel Xeon 6975P-C).", "search for low forms with the learned potential PET-MAD and D3(BJ), 15 runs (104 to 147 atoms): 757 to 7,578 s each on 16 vCPUs (AMD EPYC, Intel Xeon).", "search for low forms with the learned potential PET-MAD and D3(BJ) (108 atoms): 3,454 s on 32 vCPUs (AMD EPYC).", "rev-vdW-DF2 single point in our DFT code, with a search for lower electronic states, 5 runs (104 to 147 atoms): 74 to 121 s each on 16 vCPUs (AMD EPYC 9755).", "RPBE single point in our DFT code, with a search for lower electronic states, 5 runs (104 to 147 atoms): 40 to 62 s each on 16 vCPUs (AMD EPYC 9755).", "HSE06-D3(BJ) single point in our DFT code, with a search for lower electronic states, 5 runs (104 to 147 atoms): 12 to 19 s each on one H100.", "ωB97M-V single point in our DFT code, with a search for lower electronic states, 5 runs (104 to 147 atoms): 28 to 45 s each on one H100.", "search for a molecule's low forms with the learned potential OrbMol-v2, 6 runs (2 to 43 atoms): 16 to 1,112 s each on 8 vCPUs (AMD EPYC).", "r²SCAN+rVV10 relaxation of a molecule in our DFT code, with the learned potential OrbMol-v2 choosing the steps, 6 runs (2 to 43 atoms): 12 to 823 s each on 16 vCPUs (AMD EPYC).", "r²SCAN+rVV10 single point of a molecule in our DFT code, with a search for lower electronic states, 4 runs (2 to 16 atoms): 29 to 53 s each on 8 vCPUs (AMD EPYC).", "rev-vdW-DF2 single point of a molecule in our DFT code, with a search for lower electronic states, 4 runs (2 to 16 atoms): 18 to 34 s each on 8 vCPUs (AMD EPYC).", "RPBE single point of a molecule in our DFT code, with a search for lower electronic states, 4 runs (2 to 16 atoms): 9 to 20 s each on 8 vCPUs (AMD EPYC).", "HSE06-D3(BJ) single point of a molecule in our DFT code, with a search for lower electronic states, 3 runs (15 to 29 atoms): 13 to 19 s each on one H200.", "ωB97M-V single point of a molecule in our DFT code, with a search for lower electronic states, 4 runs (15 to 43 atoms): 21 to 31 s each on one H200.", "HSE06-D3(BJ) single point of a molecule in our DFT code, with a search for lower electronic states, 2 runs (2 to 4 atoms): 19 to 20 s each on 8 vCPUs (AMD EPYC).", "ωB97M-V single point of a molecule in our DFT code, with a search for lower electronic states, 2 runs (2 to 4 atoms): 63 to 66 s each on 8 vCPUs (AMD EPYC).", "r²SCAN+rVV10 single point of a molecule in our DFT code, with a search for lower electronic states, 2 runs (29 to 43 atoms): 47 to 74 s each on 16 vCPUs (AMD EPYC).", "rev-vdW-DF2 single point of a molecule in our DFT code, with a search for lower electronic states, 2 runs (29 to 43 atoms): 32 to 47 s each on 16 vCPUs (AMD EPYC).", "RPBE single point of a molecule in our DFT code, with a search for lower electronic states, 2 runs (29 to 43 atoms): 17 to 28 s each on 16 vCPUs (AMD EPYC).", "HSE06-D3(BJ) single point of a molecule in our DFT code, with a search for lower electronic states (43 atoms): 22 s on one H100."]}